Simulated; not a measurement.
{"formula": "Rb3PbF7", "space_group": "Cm", "property": "electric field gradients and quadrupole couplings", "method": {"name": "r²SCAN", "program": "dft", "known_error": "In our tests on 74 crystals, 83 quadrupole couplings of various elements lay typically 10% from the measured ones, and within 25% four times in five, though small ones can be far off."}, "notes": ["The gradients are for atoms at rest. Vzz is the tensor's principal value of largest size. A coupling is the size of eQVzz/h, for the isotope's tabulated quadrupole moment Q (Stone, IAEA, INDC(NDS)-0833, 2021). A site's number counts its element's sites in the structure's order.", "Spin–orbit coupling is left out, which can move the gradients at and beside Pb. In our tests it moved some heavy elements' by next to nothing, and Bi's in Bi₂Se₃ by over half.", "We haven't compared a gradient at Pb with measurement, so the known error doesn't cover it.", "The remaining notes are on the crystal's structure and ground state.", "The gap of a halide in r²SCAN is typically 25 to 35% too narrow, by our tests."], "structure": {"cell": {"a": 9.235, "b": 8.693, "c": 6.968, "beta": 128.7}, "sites": [["Rb", "2a", 0, 0, 0], ["Rb", "4b", 0.0085, 0.2655, 0.5662], ["Pb", "2a", 0.5482, 0, 0.1146], ["F", "2a", 0.3752, 0, 0.2162], ["F", "2a", 0.7024, 0, 0.9857], ["F", "2a", 0.8165, 0, 0.4863], ["F", "4b", 0.1134, 0.27, 0.2582], ["F", "4b", 0.3647, 0.1511, 0.8127]], "relaxed_in": "r²SCAN", "starting_structure": "a calculated one from the Alexandria database"}, "values": {"sites": {"Rb1": {"Vzz_1e21_V_per_m2": 2.94, "asymmetry": 0.55, "Vzz_axis": "at 62° to its shortest bond (to F)", "isotope": "87Rb", "quadrupole_coupling_size_MHz": 9.49, "highest_NQR_line_MHz": 4.98}, "Rb2": {"Vzz_1e21_V_per_m2": -4.91, "asymmetry": 0.27, "Vzz_axis": "at 61° to its shortest bond (to F)", "isotope": "87Rb", "quadrupole_coupling_size_MHz": 15.8, "highest_NQR_line_MHz": 8.02}, "Pb": {"Vzz_1e21_V_per_m2": 7.4, "asymmetry": 0.61}, "F1": {"Vzz_1e21_V_per_m2": 11.3, "asymmetry": 0.14}, "F2": {"Vzz_1e21_V_per_m2": 11.6, "asymmetry": 0.04}, "F3": {"Vzz_1e21_V_per_m2": 11.0, "asymmetry": 0.39}, "F4": {"Vzz_1e21_V_per_m2": 12.2, "asymmetry": 0.33}, "F5": {"Vzz_1e21_V_per_m2": 12.0, "asymmetry": 0.25}}}, "ground_state": {"method": "r²SCAN", "program": "dft", "energy_above_hull_meV_per_atom": 15, "magnetic_order": "none"}, "run_times": {"this_property": ["r²SCAN single point with electric field gradients (11 atoms, 180 k-points): 29 s on 4 vCPUs (Intel Xeon)."]}}